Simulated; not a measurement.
{"formula": "Li2Sr4Si4ON8", "space_group": "P4/mnc", "property": "orbital make-up of the electronic states", "method": {"name": "r²SCAN, with Löwdin's projections of the states", "program": "our DFT code", "known_error": "In our tests on 61 crystals, our DFT code and VASP agreed within 0.05 eV on a centre and 1 point on a share nine times in ten, but another choice of orbitals often changes a share by 10 to 60% of itself, and typically moves a centre by 0.1 eV, or by 0.3 for an early metal's d and 0.7 for a metal's p."}, "notes": ["Our DFT code projects the states on free atoms' orbitals, made orthogonal by Löwdin's method, and our own script averages over energy, so counts and shares are approximate.", "A shell's centre is the mean energy of the middle 80% of its filled states, over all its element's atoms, and its marks are the means around their 10% and 90% points. Its count includes its share of the bonds, so a formally empty shell has one too.", "What a shell has below the lowest energy that is counted, as in the 2s bands of N, O and F, is left out, so its count can be short.", "Energies are from the valence-band top, and states are counted down to −12 eV. A shell may have gaps between its marks, so its centre is a mean and needn't be a level. Weight in a distant band can pull a mark far out, and the centre too.", "The shares of the highest filled and the lowest empty state are means over any states that are degenerate with them. Those within 0.3 eV can differ, since a flatter band nearby can outweigh that state.", "The rest of the states lies in shells that aren't named, such as most elements' outer s, or in no orbital, as between the atoms. Most metals' empty p shells aren't projected on, so their neighbours' counts and shares take in part of that weight.", "The empty d shell of Sr is projected on for the shares, and not for the counts.", "The d shell of Sr is wide enough to take in part of the neighbours' states, so its weight in the filled states can be too high.", "The remaining notes are on the crystal's structure and ground state.", "The gap in r²SCAN is typically 20 to 30% too narrow, by our tests."], "values": {"filled_shells": {"Si 3p": {"electrons_per_atom": 1.2, "centre_eV": -5.11, "lower_mark_eV": -7.3, "upper_mark_eV": -2.3}, "O 2p": {"electrons_per_atom": 5.4, "centre_eV": -2.59, "lower_mark_eV": -3.2, "upper_mark_eV": -1.9}, "N 2p": {"electrons_per_atom": 4.7, "centre_eV": -2.8, "lower_mark_eV": -6.6, "upper_mark_eV": -0.7}}, "shares_within_0.3_eV_of_the_valence_band_top_percent": {"N 2p": 91, "Sr 4d": 5, "the rest": 3}, "shares_within_0.3_eV_of_the_conduction_band_bottom_percent": {"Sr 4d": 70, "Si 3p": 7, "N 2p": 7, "O 2p": 1, "the rest": 16}, "shares_of_the_highest_filled_state_percent": {"N 2p": 94, "Sr 4d": 4, "the rest": 2}, "shares_of_the_lowest_empty_state_percent": {"Sr 4d": 73, "Si 3p": 8, "N 2p": 5, "the rest": 14}}, "structure": {"cell": {"a": 9.322, "c": 5.567}, "sites": [["Li", "4e", 0, 0, 0.3171], ["Sr", "8h", 0.0551, 0.2654, 0], ["Si", "8h", 0.2697, 0.6207, 0], ["O", "2a", 0, 0, 0], ["N", "8g", 0.1751, 0.6751, 0.25], ["N", "8h", 0.296, 0.4377, 0]], "relaxed_in": "r²SCAN", "starting_structure": "a calculated one from the Open Quantum Materials Database"}, "ground_state": {"method": "r²SCAN", "program": "our DFT code", "energy_above_hull_meV_per_atom": 0, "magnetic_order": "none"}, "run_times": {"this_property": ["Our DFT code, r²SCAN single point with density of states, 2 runs (38 atoms, 45 k-points, 360-point k-mesh for the density of states): 80 to 90 s each on 16 vCPUs (Intel Xeon).", "Of these, the runs added for the analysis of the shells (methods run: r²SCAN) used 24 vCPU-minutes.", "Of these, the runs added for the analysis of the band edges (methods run: r²SCAN) used 21 vCPU-minutes.", "A calculation may also rest on runs that weren't added for it."]}}